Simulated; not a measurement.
{"formula": "Sc8PtAg2", "space_group": "C2/m", "property": "relaxed structure and formation energy", "method": {"name": "r²SCAN", "program": "dft", "known_error": "On alloys and other crystals with few anions or none in our tests, it missed measured formation enthalpies by 0.05 eV per atom and volumes by 1.5% on average. Its competing phases and elements may have used any of our builds. Put on one zero, their energies agreed within 0.13 meV per atom in nine of ten, but about one magnetic run in fifty ended in another state."}, "notes": ["A learned potential took the relaxation's first steps, and DFT finished it. No distortion of lower symmetry was looked for, except any that an order of spins or orbitals brings, so the crystal may be unstable against one.", "The values with spin–orbit coupling rest on a further run, with no atom moved and the spins started along c. All the others leave it out.", "The hull is built from a list of measured and predicted phases of these elements, in the same method. Most of those were relaxed by a learned potential and then loosely by DFT, which in a few left the potential's cell as it was.", "In our tests the cohesive energies of 22 transition metals missed by 0.4 eV per atom on average, and a compound carries its elements' errors in proportion.", "The states at the Fermi level are averaged over about 0.1 eV.", "A label such as Sc1 counts that element's sites, in the structure's order.", "The formation energy is relative to hcp Sc (ferromagnetic in r²SCAN, unlike the real metal; the moments lower that metal by about 40 meV per Sc atom), fcc Pt and fcc Ag.", "Our list of phases has no other structure of this formula, so none was compared.", "r²SCAN can give a metal moments that are too large, or that the real one lacks, and can choose the wrong order."], "structure": {"cell": {"a": 16.157, "b": 4.86, "c": 6.433, "beta": 108.76}, "sites": [["Sc", "4i", 0.092, 0, 0.4409], ["Sc", "4i", 0.1633, 0, 0.9652], ["Sc", "4i", 0.3033, 0, 0.7004], ["Sc", "4i", 0.475, 0, 0.2192], ["Pt", "2a", 0, 0, 0], ["Ag", "4i", 0.3182, 0, 0.2941]], "relaxed_in": "r²SCAN", "before_relaxation": {"source": "a calculated one from the Alexandria database", "space_group": "C2/m", "cell": {"a": 16.16, "b": 4.851, "c": 6.492, "beta": 109.21}, "sites": [["Sc", "4i", 0.0932, 0, 0.4406], ["Sc", "4i", 0.1631, 0, 0.9619], ["Sc", "4i", 0.3044, 0, 0.7045], ["Sc", "4i", 0.475, 0, 0.2177], ["Pt", "2a", 0, 0, 0], ["Ag", "4i", 0.3179, 0, 0.2973]]}}, "values": {"formation_energy_eV_per_atom": -0.364, "energy_above_hull_meV_per_atom": 29, "cohesive_energy_eV_per_atom": 4.33, "band_gap_eV": 0.0, "states_at_fermi_level_per_eV_per_atom": 0.45, "unenhanced_sommerfeld_coefficient_mJ_per_K2_per_mol_of_atoms": 1.05, "density_g_per_cm3": 5.35, "volume_Å3_per_atom": 21.74, "magnetic_order": "antiferromagnetic", "kind_of_order_is_decided_in_this_method": true, "net_moment_μB_per_formula_unit": 0.0, "formation_energy_with_spin_orbit_eV_per_atom": -0.365, "band_gap_with_spin_orbit_eV": 0.0, "states_at_fermi_level_with_spin_orbit_per_eV_per_atom": 0.45, "dimensions_of_bonding": 3, "is_polar": false, "nearest_neighbours_Å": {"Sc–Ag": 2.7, "Sc–Pt": 2.72}, "neighbours": {"Sc1": "1 Pt at 2.75 Å, 2 Ag at 3.05 Å and 10 Sc at 3.13 to 3.66 Å", "Sc2": "3 Ag (1 at 2.71 and 2 at 3.02 Å), 1 Pt at 2.72 Å and 9 Sc at 3.17 to 3.63 Å", "Sc3": "3 Ag (1 at 2.70 and 2 at 3.13 Å) and 10 Sc at 3.17 to 3.59 Å", "Sc4": "1 Ag at 2.73 Å, 2 Pt at 2.90 Å and 10 Sc at 3.13 to 3.66 Å", "Pt": "8 Sc (2 at 2.72, 2 at 2.75 and 4 at 2.90 Å) [cube]", "Ag": "9 Sc at 2.70 to 3.13 Å"}, "lowest_mixture_of_other_formulas": [{"formula": "Sc4PtAg", "space_group": "F-43m", "share_of_atoms": 0.545, "formation_energy_eV_per_atom": -0.623, "structure_is_from": "Alexandria"}, {"formula": "Sc2Ag", "space_group": "Fd-3m", "share_of_atoms": 0.273, "formation_energy_eV_per_atom": -0.195, "structure_is_from": "Alexandria"}, {"formula": "Sc", "share_of_atoms": 0.182}], "energy_above_that_mixture_meV_per_atom": 29}, "run_times": {"relaxation_and_ground_state": ["The learned potential PET-MAD, first guess at the structure, which DFT may not use (11 atoms): 15 s on 4 vCPUs (Intel Xeon).", "r²SCAN single point, 2 runs (11 atoms): 25 s (200 k-points, light settings) and 28 s (48 k-points, spin-polarised) on 4 vCPUs (AMD EPYC).", "r²SCAN single point, 20 runs (spin-polarised): from 14 s (11 atoms, 240 k-points, light settings) to 3.3 min (44 atoms, 72 k-points, light settings) on 16 vCPUs (AMD EPYC), summing to 16 min.", "r²SCAN relaxation (11 atoms, 200 k-points, spin-polarised, 5 steps): 35 s on 16 vCPUs (AMD EPYC).", "r²SCAN single point with band energies (22 atoms, 192 k-points, bands at 154 k-points, spin-polarised): 2.2 min on 16 vCPUs (AMD EPYC).", "r²SCAN single point with density of states (22 atoms, 50 k-points, 400-point k-mesh for the density of states, spin-polarised): 63 s on 16 vCPUs (AMD EPYC).", "r²SCAN+SOC single point with density of states (22 atoms, 50 k-points, 400-point k-mesh for the density of states): 3.5 min on 16 vCPUs (AMD EPYC).", "Together these used 6.4 vCPU-hours."]}}